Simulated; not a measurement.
{"formula": "HfCo2Zn", "space_group": "P4/mmm", "property": "magnetic ground state among collinear orders", "method": {"name": "r²SCAN", "program": "dft", "known_error": "On metals of V to Ni other than oxides and halides in our tests, it told rightly whether a magnet has a net moment or is an antiferromagnet in 82 of 96, made strong magnets' net moments 14% too large on average, and gave moments to 13 of 22 that have no magnetic order. Its competing phases and elements may have used any of our builds. Put on one zero, their energies agreed within 0.13 meV per atom in nine of ten, but about one magnetic run in fifty ended in another state."}, "notes": ["The moments are spins alone, and a site's is that within a sphere whose radius is about 0.4 of its atom's shortest bond.", "The values with spin–orbit coupling rest on a further run, with no atom moved and the spins started along c. All the others leave it out.", "r²SCAN puts the magnetic metals Cr, Fe and Co too low in energy beside many of their compounds, so one that has been made can seem unstable, most of all where that element is among its competing phases.", "Plain r²SCAN's moments in the antiferromagnetic metals that we tested were about right where the measured ones are large, but 1 to 2 μB too high where those are about 2 μB or less. Plain r²SCAN also gives moments, small or large, to many metals that have no magnetic order."], "caution": "Some of these results are doubtful; see the notes after them.", "structure": {"cell": {"a": 3.108, "c": 5.716}, "sites": [["Hf", "1a", 0, 0, 0], ["Co", "2h", 0.5, 0.5, 0.2675], ["Zn", "1b", 0, 0, 0.5]], "relaxed_in": "r²SCAN", "starting_structure": "a calculated one from the Open Quantum Materials Database"}, "values": {"magnetic_order": "antiferromagnetic", "kind_of_order_is_decided_in_this_method": true, "net_moment_μB_per_formula_unit": 0.0, "site_moments_μB": {"Co": [1.28, -1.28]}, "with_spin_orbit": {"sizes_of_spin_moments_μB": {"Co": 1.28}}, "without_it_on_the_same_k_points": {"sizes_of_spin_moments_μB": {"Co": 1.28}}, "list_of_orders": [{"order": "the ground state's order (spins opposed in all of the Co–Co pairs at 2.59 Å, all at 3.05 Å and none at 3.10 Å)", "energy_meV_per_magnetic_atom": -114}, {"order": "spins opposed in all of the Co–Co pairs at 2.59 Å, none at 3.05 Å and none at 3.10 Å", "energy_meV_per_magnetic_atom": -89}, {"order": "spins opposed in all of the Co–Co pairs at 2.59 Å, none at 3.05 Å and half at 3.10 Å", "energy_meV_per_magnetic_atom": -53}, {"order": "spins opposed in all of the Co–Co pairs at 2.59 Å, all at 3.05 Å and half at 3.10 Å", "energy_meV_per_magnetic_atom": -44}, {"order": "parallel spins (0.8 μB on Co)", "energy_meV_per_magnetic_atom": 0}]}, "ground_state": {"method": "r²SCAN", "program": "dft", "energy_above_hull_meV_per_atom": 15}, "notes_on_the_results": {"notes": ["By their coarse meshes of k-points, the list's energies can be several meV off.", "Spins are opposed in all of the Co–Co pairs at 2.66 Å and in all at 3.06 Å. The spins form alternating (001) layers, 2.7 to 3.1 Å apart.", "This is the lowest state found from 13 collinear starts. The list's distances and energies, per Co, are from rougher runs with fewer k-points, on the structure relaxed from parallel spins. With the two compared states relaxed and with the full k-points, this state lies 123 meV per Co below parallel spins. The list leaves out further states, from −28 up."]}}